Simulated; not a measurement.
{"formula": "CsInBiH", "space_group": "P3m1", "property": "refractive index and optical absorption", "method": {"name": "r²SCAN+rVV10 by independent particles, moved to HSE06's gap, without excitons, local fields, phonons or spin–orbit coupling", "program": "dft", "known_error": "In our test on PbTe, whose gap spin–orbit coupling nearly closes, this method falsely made it a solar cell of 28% efficiency."}, "notes": ["If p, d or f levels of Bi form a band edge, spin–orbit coupling mixes them, which can shrink the spread between polarisations.", "The onsets share the error of HSE06's gap. In our tests on 56 compounds of Tl, Pb or Bi, HSE06 without spin–orbit coupling missed the measured gap by 0.5 eV on average, and was usually too wide.", "The remaining notes are on the crystal's structure and ground state.", "Without spin–orbit coupling, the gap in r²SCAN+rVV10 of a compound of Pb, Bi or Po can be far wider than the real one, as it is in PbTe and Bi₂Te₃.", "With spin–orbit coupling a gap in r²SCAN+rVV10 is usually too narrow, so it needn't be nearer the real one than the gap without."], "caution": "Some of these results are doubtful; see the notes after them.", "values": {"refractive_index_at_long_wavelengths": 3.36, "electronic_permittivity": 11.7, "refractive_index_at_589_nm": 3.1, "refractive_index_at_589_nm_by_polarisation": {"across c": 3.29, "along c": 2.72}, "birefringence_at_long_wavelengths": 1.383, "birefringence_at_589_nm": 0.568, "abbe_number": null, "onset_of_direct_absorption_at_1_per_μm_eV": 0.48, "onset_above_band_gap_eV": 0.02, "onset_of_direct_absorption_at_10_per_μm_eV": 1.37, "direct_absorption_at_589_nm_per_μm": 12, "efficiency_of_an_ideal_solar_cell_0.5_μm_thick_by_direct_absorption_percent": 12.5}, "structure": {"cell": {"a": 4.784, "c": 6.573}, "sites": [["Cs", "1a", 0, 0, 0], ["In", "1b", "1/3", "2/3", 0.4204], ["Bi", "1c", "2/3", "1/3", 0.5739], ["H", "1b", "1/3", "2/3", 0.1432]], "relaxed_in": "r²SCAN+rVV10", "starting_structure": "a calculated one from the Alexandria database"}, "ground_state": {"method": "r²SCAN+rVV10", "program": "dft", "energy_above_hull_meV_per_atom": 0, "magnetic_order": "none"}, "notes_on_the_results": {"notes": ["Spin–orbit coupling takes much of HSE06's gap, so this spectrum, which lacks it, may be far from the real one.", "Every transition is moved up by 0.18 eV, which makes the least direct gap 0.46 eV, as in HSE06. That is also its band gap.", "The transition across r²SCAN+rVV10's least direct gap, at A, is allowed: its Kane energy 2|p|²/m is 8.31 eV, as a mean over polarisations (12 across c and 0.00 along c). That is summed over the 2 transitions within about 0.03 eV of the lowest.", "Some polarisation reaches 1 per μm at 0.46 eV, and at 1.76 eV all of them do, a spread of 1.29 eV. By axis, it is first reached at 0.46 eV across c and 1.76 eV along c.", "Up to 7 eV, the mean ε₂, smoothed by 0.1 eV, has peaks of 5.9 at 1.0 eV, 12 at 3.0 eV and 7.3 at 5.4 eV.", "Light of 589 nm lies above the direct gap, so the index there is the real part of a complex one, which we haven't tested and which can change fast with the wavelength. The mean index rises by 0.5381 from 656 to 486 nm, for an Abbe number of 3.9, which doesn't count, since the crystal absorbs at or near those wavelengths.", "The mean indices, the absorption, its onsets and the efficiency are from n and k averaged over the three principal polarisations, whose permittivities are the eigenvalues of the complex tensor. The electronic permittivity is the mean of those eigenvalues in the static limit, and so needn't be the mean index squared. At 589 nm the three polarisations have indices of 2.72, 3.29 and 3.29, and coefficients 4πk/λ of 1.7, 18 and 18 per μm. Where the polarisations differ much, a real film or powder can be far from their mean, depending on its grains' size and orientation.", "Sunlight (AM1.5G) offers 66.8 mA/cm² above the band gap of 0.46 eV, of which a film 500 nm thick on a mirror, with no reflection at its front, absorbs 66.2. With only the radiative loss of a perfect absorber with that gap, a film's efficiency would be 12.5%.", "Spin–orbit coupling, which is left out, leaves little or no band gap, and may move the onsets too. A solar cell's efficiency could be far from this one."]}, "run_times": {"this_property": ["HSE06 single point (4 atoms, 144 k-points): 15 s on 16 vCPUs (Intel Xeon).", "HSE06 single point with band energies (4 atoms, 144 k-points, bands at 4 k-points): 20 s on 16 vCPUs (AMD EPYC).", "r²SCAN+rVV10 single point with independent-particle optics (4 atoms, 288 k-points, 43 bands, k·p interpolation between the k-points): 25 s on 4 vCPUs (Intel Xeon).", "r²SCAN+rVV10 single point with independent-particle optics (4 atoms, 288 k-points, 1 k-point for the optics, 7 empty bands): 14 s on 4 vCPUs (Intel Xeon).", "Together these used 12 vCPU-minutes."]}}